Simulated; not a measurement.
{"formula": "CsYSiS4", "space_group": "P2_1", "property": "band gap", "method": {"name": "HSE06, without phonons or spin–orbit coupling, but for the values that name the coupling", "program": "dft", "known_error": "In our tests on 150 semiconductors to which it gave 1 to 4 eV, HSE06 missed the measured gap by 0.3 eV on average, and was up to about 1 eV too narrow in ionic ones."}, "notes": ["HSE06's band edges were sought on its k-mesh, at points where the ground state's bands lie at or near their edges, and where its own levels pointed to a narrower gap. So a place that symmetry doesn't fix is usually taken from those bands, and is only rough.", "Coordinates of k are in the reciprocal axes of the conventional cell."], "values": {"band_gap_eV": 3.91, "gap_type": "indirect", "valence_top_at": "near k = (0.33, 0, 0.17)", "conduction_bottom_at": "zone-boundary point k = (0.5, 0, −0.5)", "least_direct_gap_eV": 3.94, "least_direct_gap_at": "zone-boundary point k = (0.5, 0, −0.5)", "band_gap_with_spin_orbit_eV": 3.9}, "measured": ["Measured on CsYSiS4 (orthorhombic): band gap 3.8 eV."], "structure": {"cell": {"a": 6.327, "b": 6.669, "c": 9.316, "beta": 109.39}, "sites": [["Cs", "2a", 0.23, 0, 0.4369], ["Y", "2a", 0.2696, 0.9752, 0.9552], ["Si", "2a", 0.2909, 0.5126, 0.1657], ["S", "2a", 0.0789, 0.5658, 0.9394], ["S", "2a", 0.098, 0.507, 0.3106], ["S", "2a", 0.4663, 0.246, 0.7932], ["S", "2a", 0.4895, 0.2483, 0.1895]], "relaxed_in": "r²SCAN+rVV10", "starting_structure": "a calculated one from the Open Quantum Materials Database"}, "ground_state": {"method": "r²SCAN+rVV10", "program": "dft", "energy_above_hull_meV_per_atom": 0, "band_gap_eV": 3.23, "magnetic_order": "none"}, "notes_on_the_results": {"notes": ["The gap with spin–orbit coupling is HSE06's, less the 0.01 eV that the coupling takes from the gap in r²SCAN on this structure."]}, "run_times": {"this_property": ["HSE06 single point with band energies (14 atoms, 18 k-points, bands at 7 k-points): 16 s on 16 vCPUs (Intel Xeon).", "r²SCAN single point (14 atoms, 24 k-points): 11 s on 4 vCPUs (AMD EPYC).", "r²SCAN single point (14 atoms, 120 k-points): 10 s on 16 vCPUs (Intel Xeon).", "r²SCAN single point with band energies (14 atoms, 24 k-points, bands at 87 k-points): 12 s on 16 vCPUs (AMD EPYC).", "r²SCAN single point with band energies, 2 runs (14 atoms, 24 k-points): 10 s (bands at 11 k-points) and 15 s (bands at 16 k-points) on 4 vCPUs (AMD EPYC).", "r²SCAN+SOC single point with band energies (14 atoms, 24 k-points, with a search for the band edges over many further k-points): 86 s on 16 vCPUs (Intel Xeon).", "Together these used 35 vCPU-minutes.", "Of these, the runs added for a study of the band edges with spin–orbit coupling (methods run: r²SCAN, r²SCAN+SOC) used 31 vCPU-minutes.", "A calculation may also rest on runs that weren't added for it."]}}